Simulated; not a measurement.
{"formula": "GdCrF6", "space_group": "R-3", "property": "effective masses", "method": {"name": "r²SCAN+U without spin–orbit coupling or phonons, as the bare bands' conductivity masses, averaged over each edge's carriers at 300 K", "program": "The DFT code and BoltzTraP2 26.3.1"}, "notes": ["A carrier's mass is the harmonic mean over directions.", "The distance to the next band is the least at one k-point, among the states within 0.1 eV of the edge.", "A density-of-states mass is that of one band with both spins which would hold as many carriers.", "Spin–orbit coupling on its heavy atoms can change the masses markedly.", "The moments are held in their order, which a real crystal may have lost at 300 K. Another order, even of nearly the same energy, can halve or double a heavy mass.", "These masses can depend strongly on the U, and with the same U two codes differed by a quarter in one of our tests. Real carriers in such a crystal may hop as small polarons, which are left out.", "Coordinates of k are in the reciprocal axes of the conventional cell.", "The remaining notes are on the crystal's structure and ground state.", "In our tests on five chlorides and bromides, the gap in r²SCAN with a U was up to 1.5 eV too narrow. We have tested no fluoride, whose gap may be several eV too narrow.", "r²SCAN+U can choose the wrong magnetic order, or give one to a crystal that really has none."], "caution": "Some of these results are doubtful; see the notes after them.", "values": {"electron_mass_mₑ": 10, "electron_masses_by_direction_mₑ": {"in the ab plane": 12, "along c": 7.8}, "electron_density_of_states_mass_mₑ": 15, "effective_density_of_conduction_states_at_300_K_per_cm3": 1.5e+21, "conduction_bottom_at": "zone-boundary point k = (0, 0.5, 1)", "distance_to_the_next_conduction_band_of_its_spin_eV": 0.0, "distance_to_the_conduction_bottom_of_the_other_spin_eV": 0.84, "hole_mass_mₑ": 21, "hole_masses_by_direction_mₑ": {"in the ab plane": 24, "along c": 17}, "hole_density_of_states_mass_mₑ": 23, "effective_density_of_valence_states_at_300_K_per_cm3": 2.8e+21, "valence_top_at": "zone-boundary point k = (0, 0.5, 1)", "distance_to_the_next_valence_band_of_its_spin_eV": 0.0, "distance_to_the_valence_top_of_the_other_spin_eV": 1.88}, "structure": {"cell": {"a": 5.403, "c": 14.439}, "sites": [["Gd", "3a", 0, 0, 0], ["Cr", "3b", 0, 0, 0.5], ["F", "18f", 0.0298, 0.3988, 0.2437]], "relaxed_in": "r²SCAN+U (U = 1 eV on Cr)", "starting_structure": "a calculated one, made by putting other elements into a structure from the Materials Project or the Crystallography Open Database and relaxing it with the learned potential PET-OMat"}, "ground_state": {"method": "r²SCAN+U", "program": "dft", "energy_above_hull_meV_per_atom": 60, "magnetic_order": "ferrimagnetic"}, "notes_on_the_results": {"notes": ["The conduction bottom may be gadolinium's empty 4f level, as it chiefly was in 13 of the 29 crystals with Gd and a gap over 4 eV whose edges we analysed. The electrons' masses then depend strongly on where that level falls, and in one repeat a second code's was nearly three times as heavy.", "The remaining notes are on the crystal's structure and ground state.", "The crystal's relaxation moved far from the starting structure."], "on_the_method": {"known_error": "We have no test on magnets or on bands as narrow as its electrons' and holes', whose masses depend strongly on the functional and the U, and whose real carriers often hop as small polarons."}}, "run_times": {"this_property": ["r²SCAN+U single point with band energies, 5 runs (8 atoms, 400 k-points, spin-polarised): from 8 s (bands at 74 k-points) to 21 s (bands at 307 k-points) on 16 vCPUs, summing to 69 s.", "r²SCAN+U single point with band energies (8 atoms, 400 k-points, bands at 1 k-point, spin-polarised): 22 s on 4 vCPUs (Intel Xeon).", "BoltzTraP2, band interpolation and Boltzmann transport (8 atoms, 7 bands, 413 irreducible k-points): 8 s on 4 vCPUs (AMD EPYC).", "Together these used 20 vCPU-minutes."]}}